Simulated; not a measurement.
{"formula": "MgPdSn", "space_group": "F-43m", "property": "electron–phonon coupling and superconductivity", "method": {"name": "Harmonic phonons and their coupling to the electrons by linear response in r²SCAN, without spin–orbit coupling, and then the isotropic Eliashberg equations, with an assumed μ* of 0.13, the conventional value (arXiv:cond-mat/9604124), which we take at the phonons' root mean square energy", "program": "dft", "known_error": "In our tests on 39 superconductors it gave 0.3 to 5.5 times the measured transition temperature, and typically 1.3 times, on 20 its λ was typically 1.5 times the value inferred from experiment, and a few metals that hardly superconduct, or don't, got transitions of up to 12 K."}, "notes": ["The mesh of phonons stands for a supercell 13 Å wide. The electrons' smearing of 0.4 eV, with which the phonons were calculated, can hide a weak charge-density wave. For the sums over the Fermi surface, the phonons and their coupling were interpolated onto a much denser mesh.", "A transition temperature of zero means that none was found down to 0.1 K."], "caution": "Some of these results are doubtful; see the notes after them.", "values": {"electron_phonon_coupling_lambda": 0.34, "lambda_by_the_element_that_moves": {"Mg": 0.07, "Pd": 0.13, "Sn": 0.14}, "three_lowest_branches_share_of_lambda_percent": 55, "most_strongly_coupled_share_of_the_zone_that_gives_half_of_lambda_percent": 44, "superconducting_temperature_K": 0.0, "superconducting_temperature_at_other_mu_star_K": {"0.10": 0.19, "0.16": 0}, "superconducting_temperature_anisotropic_K": 0.0, "sommerfeld_coefficient_with_phonon_enhancement_mJ_per_K2_per_mol_of_formula_units": 3.9, "states_of_both_spins_at_fermi_level_per_eV_per_atom": 0.42, "plasma_energy_eV": 7.6, "root_mean_square_fermi_speed_1e6_m_per_s": 1.05, "coupling_weighted_logarithmic_mean_phonon_energy_meV": 13, "coupling_weighted_root_mean_square_phonon_energy_meV": 16, "lambda_times_mean_square_phonon_energy_meV2": 89, "phonon_energy_below_which_half_of_lambda_lies_meV": 14, "highest_phonon_energy_meV": 29}, "structure": {"cell": {"a": 6.3}, "sites": [["Mg", "4a", 0, 0, 0], ["Pd", "4c", 0.25, 0.25, 0.25], ["Sn", "4b", 0.5, 0.5, 0.5]], "relaxed_in": "r²SCAN", "starting_structure": "a calculated one, made by putting other elements into a structure from the Materials Project or the Crystallography Open Database and relaxing it with the learned potential PET-OMat"}, "ground_state": {"method": "r²SCAN", "program": "dft", "energy_above_hull_meV_per_atom": 0, "magnetic_order": "none"}, "notes_on_the_results": {"notes": ["With an eighth of the points on the mesh for the Fermi surface, λ comes out within 1%. The full mesh's density of states is within 3% of the converged one. The phonons' own mesh wasn't refined. The phonons were calculated directly at none of the wavevectors that would double the primitive cell, so an instability there could be missed."]}, "run_times": {"this_property": ["r²SCAN single point (3 atoms, 5×5×5 k-mesh): 5 s on 4 vCPUs (Intel Xeon).", "r²SCAN relaxation, 2 runs (3 atoms): 6 s (9×9×9 k-mesh, 3 steps) and 16 s (15×15×15 k-mesh, 2 steps) on 4 vCPUs (Intel Xeon).", "r²SCAN DFPT electron–phonon coupling with its ground state, Boltzmann resistivity and Eliashberg equations (3 atoms, 9×9×9 k-mesh, 3×3×3 q-mesh, 22×22×22 fine k- and q-mesh): 3.7 min on 16 vCPUs (Intel Xeon).", "Together these used 61 vCPU-minutes."]}}